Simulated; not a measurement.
{"subject": "A step of wet etching: the Si–Si bond of SiH₃–SiH₃, attacked in water by water, helped by NH₃, with 3 further water molecules", "context": "The cluster is a free molecule that stands for one site of silicon, with no lattice to hold it. The etchant is met in ammonia and the SC-1 clean. Clusters and etchants are crossed systematically, so this needn't be a workable etch, and one step's rate isn't a film's etch rate.", "cluster_smiles": "[SiH3:1][SiH3:2]", "etchant_smiles": "[OH2:3].N", "numbered_atoms": "1 is the centre, 2 leaves it, and 3 or an atom like it attacks. Protons on N, O, S and halogens are free to move, so the names are of the starting forms.", "total_charge": 0, "method": {"search": "A learned potential (OrbMol-v2), with a correction for the solvent that we fitted to DFT, searched at random for the complexes, intermediates and saddles, with protons passing directly or by way of the other molecules. It kept only paths on which the named etchant breaks the named bond, though a water may bind the centre too, and which leave the cluster's other bonds whole. So an attack by another of the molecules, on another bond or on a capping group may be faster. Most of that search ran on a quicker network that we taught to copy the potential, which then refined the lowest. All structures are closed shells, so no path by way of radicals, or of the solid's own electrons and holes, was searched.", "structures_and_vibrations": "B3LYP-D4 in PySCF, in a C-PCM continuum of water with SMD's radii (but at least 2 Å for metals), then converged the lowest candidates, followed each saddle downhill to both its ends by relaxations in short steps, and gave the vibrations, by differences of its forces. Its basis is def2-SVP on H to F, and def2-TZVP on heavier atoms without the main groups' f functions, with diffuse functions on N, chalcogens and halogens. Every structure, vibration and energy here is from DFT or beyond. ", "energies": "Final energies are single points by PySCF, in the def2-TZVPD basis with density fitting, in SMD's continuum of water at 25 °C, with SMD18's radii for Br and I and at least 2 Å for each metal. Elements past Kr have def2's scalar-relativistic core potentials, and there is no other relativity, no spin–orbit coupling and no counterpoise correction. The second continuum is C-PCM, with 1.2 times the van der Waals radii (1.32 Å for H, and at least 2.4 Å for metals) and no surface tensions. The values in a vacuum are on the same structures. There most ions with two or more negative charges don't bind their last electrons, which only the basis holds in. CCSD(T) is a composite estimate of its basis limit in a vacuum, with ωB97M-V's solvation energy added: Hartree–Fock in quadruple zeta, MP2's correlation extrapolated from triple and quadruple zeta (both by PySCF), and Psi4's DLPNO-CCSD(T) less its local MP2 in triple zeta, with its normal cut-offs, but for a tight one on pairs and looser ones on triples. The bases are jun-cc-pV(n+d)Z for H, B to F and Al to Cl, cc-pwCVnZ for the d block, and aug-cc-pwCVnZ less its highest diffuse shell for the heavier p block, with core potentials from Cu on. The d block's outer cores and the heavier p block's d shells are correlated, and other cores are frozen. On 14 small reactions of ours, the local approximation was 0.014 eV (0.6% of their mean size) from canonical CCSD(T) on average, and at most 0.04 eV (3%), and bound every complex a little too weakly.", "charges_and_bond_orders": "Charges, Wiberg's bond orders (both in intrinsic atomic orbitals) and frontier levels are ωB97M-V's in SMD. Atoms are numbered by their lines in that point's own structure, and angles are in degrees.", "free_energies": "A free energy adds to each method's energy the zero-point and thermal terms of a rigid rotor and harmonic oscillator, with Grimme's free-rotor entropy for soft modes, at 1 mol/L. Each state is the lowest arrangement that was found for it, with no symmetry number or entropy of conformers, so values are for one bond. Changes of conformer and of hydrogen bonds, the moves of protons away from an intermediate's centre or within the reactants' and products' complexes, and a metal's uptake of water are all taken to be fast.", "barriers_and_rates": "The barrier is the largest rise in free energy along the path, from the separate reactants, their complex, or any intermediate that is reached before that rise's top. B3LYP-D4, with estimated thermal terms, judges which minima off the path are so reached. But where such a minimum seemed deep enough to raise the barrier, and its way in lay within about 30 kJ/mol of that top, ωB97M-V at 25 °C settles it for all methods. Every method's barrier is along the path that is lowest by ωB97M-V, which needn't be its own lowest. Rates are Eyring's, with no tunnelling or recrossing. The continuum is that of pure water at 25 °C at every temperature, which is a rough stand-in for a hot or concentrated bath, and its own entropy is counted in the energy. Bringing molecules together costs a gas's entropy here, so a barrier from the separate reactants probably grows too fast with temperature, by roughly 15 kJ/mol in 100 K, and these rates give no reliable activation energy."}, "known_errors": "These calculations missed their check against measurements, in every method. On 31 measured rates of molecules in water, ωB97M-V's barriers are 13 kJ/mol (17%) off on average, which is over a hundredfold in rate. It orders 49 of 53 clearly different pairs of molecules' rates rightly, but its differences are about as far off as the measured ones are large. Against 19 etch rates of Si, Ge and their compounds, each taken as one site's barrier, it's 27 kJ/mol (30%) off, and orders only 16 of 21 clear pairs rightly, so it doesn't predict selectivities. Its 22 activation energies are 30 kJ/mol (51%) too low on average. No molecule tested an oxidation, fluoride's attack on Si, or any bond of Si or Ge but Si–O, and nothing tested HfO₂, ZrO₂, a low-k film or any III–V compound but AlN. For Si–Si and Si–H bonds, ωB97M-V's barriers are 4 kJ/mol (5%) off on average against five etch rates of silicon, in baths with no oxidant. Water's own path also runs in such a bath, so a barrier above water's doesn't mean that this etchant slows the step. In our own tests, three new searches in place of the one, with an earlier and less thorough way of following them up, moved 102 barriers by 4 kJ/mol (6%) on average, 13 of them by over 10, and by at most 26. Converging and vibrating the structures again in a triple-zeta basis on every atom moved 21 smaller cases' barriers by 1.2 kJ/mol (1.4%) on average, and by at most 4. The forces leave out the grid's response. Adding it, on a finer grid, moved 34 structures' free energies by 0.3 kJ/mol on average (0.4% of a typical barrier), and by at most 3.", "separate_reactants": {"about": "The zero of every level is the cluster alone at 1 mol/L, and the etchant together with its waters at 1 mol/L, each in the continuum.", "cluster": {"centre": "Si1", "centre's_charge": 0.39, "centre's_neighbours": [{"atoms": "Si1–Si2", "group": "SiH₃, which leaves", "length_ang": 2.348, "bond_order": 1.01, "charge": 0.39}, {"atoms": "Si1–H3", "group": "H", "length_ang": 1.487, "bond_order": 0.96, "charge": -0.13, "angle_from_the_leaving_atom": 110}, {"atoms": "Si1–H4", "group": "H", "length_ang": 1.487, "bond_order": 0.96, "charge": -0.13, "angle_from_the_leaving_atom": 110}, {"atoms": "Si1–H5", "group": "H", "length_ang": 1.487, "bond_order": 0.96, "charge": -0.13, "angle_from_the_leaving_atom": 110}], "highest_filled_eV": -10.248, "lowest_empty_eV": 1.155}, "etchant_with_its_waters": {"molecules": "NH₃ + 4 H₂O", "highest_filled_eV": -10.638, "imaginary_modes_counted_as_real_per_cm": ["34i"]}}, "mechanism": "associative: the centre takes a new group, and the bond breaks afterwards", "lowest_path_found": [{"point": "the reactants' complex", "molecules": "Si₂H₆ + NH₃ + 4 H₂O", "free_energy_at_25_C_kJ_per_mol": {"ωB97M-V": 29.2, "PBE0-D3(BJ)": 27.9, "r²SCAN-D4": 28.9, "LC-ωPBE-D3(BJ)": 27.8, "CCSD(T)": 31.0, "ωB97M-V in C-PCM": 35.6}, "energy_without_thermal_terms_by_ωB97M-V_kJ_per_mol": -17.9, "centre": "Si1", "centre's_charge": 0.38, "centre's_neighbours": [{"atoms": "Si1–Si2", "group": "SiH₃, which leaves", "length_ang": 2.347, "bond_order": 1.01, "charge": 0.38}, {"atoms": "Si1–H8", "group": "H", "length_ang": 1.486, "bond_order": 0.96, "charge": -0.13, "angle_from_the_leaving_atom": 110}, {"atoms": "Si1–H9", "group": "H", "length_ang": 1.483, "bond_order": 0.96, "charge": -0.13, "angle_from_the_leaving_atom": 111}, {"atoms": "Si1–H10", "group": "H", "length_ang": 1.488, "bond_order": 0.96, "charge": -0.13, "angle_from_the_leaving_atom": 110}]}, {"point": "saddle 1", "what": "Between the two ends of its descents, Si1–O6 forms and H17 moves from O6 to N4.", "unstable_mode_per_cm": "100i", "that_mode_mostly_changes": ["Si1–O6"], "free_energy_at_25_C_kJ_per_mol": {"ωB97M-V": 77.7, "PBE0-D3(BJ)": 71.9, "r²SCAN-D4": 68.7, "LC-ωPBE-D3(BJ)": 75.9, "CCSD(T)": 88.7, "ωB97M-V in C-PCM": 77.2}, "energy_without_thermal_terms_by_ωB97M-V_kJ_per_mol": 19.4, "centre": "Si1", "centre's_charge": 0.46, "centre's_neighbours": [{"atoms": "Si1–Si2", "group": "SiH₃, which leaves", "length_ang": 2.344, "bond_order": 0.99, "charge": 0.36}, {"atoms": "Si1–O6", "group": "OH", "length_ang": 2.207, "bond_order": 0.21, "charge": -0.89, "hydrogen_bonds_accepted": 2, "angle_from_the_leaving_atom": 82}, {"atoms": "Si1–H8", "group": "H", "length_ang": 1.539, "bond_order": 0.83, "charge": -0.25, "angle_from_the_leaving_atom": 100}, {"atoms": "Si1–H9", "group": "H", "length_ang": 1.489, "bond_order": 0.94, "charge": -0.16, "angle_from_the_leaving_atom": 118}, {"atoms": "Si1–H10", "group": "H", "length_ang": 1.487, "bond_order": 0.93, "charge": -0.17, "angle_from_the_leaving_atom": 118}], "other_changing_bonds": [{"atoms": "N4–H17", "length_ang": 1.096, "bond_order": 0.67}, {"atoms": "O6–H17", "length_ang": 1.536, "bond_order": 0.2}]}, {"point": "intermediate 1", "what": "an adduct", "molecules": "Si₂H₇O⁻ + NH₄⁺ + 3 H₂O", "free_energy_at_25_C_kJ_per_mol": {"ωB97M-V": 71.7, "PBE0-D3(BJ)": 66.7, "r²SCAN-D4": 64.1, "LC-ωPBE-D3(BJ)": 71.0, "CCSD(T)": 82.4, "ωB97M-V in C-PCM": 72.8}, "energy_without_thermal_terms_by_ωB97M-V_kJ_per_mol": 9.5, "centre": "Si1", "centre's_charge": 0.53, "centre's_neighbours": [{"atoms": "Si1–Si2", "group": "SiH₃, which leaves", "length_ang": 2.352, "bond_order": 0.97, "charge": 0.32}, {"atoms": "Si1–O6", "group": "OH", "length_ang": 1.931, "bond_order": 0.34, "charge": -0.89, "hydrogen_bonds_accepted": 2, "angle_from_the_leaving_atom": 95}, {"atoms": "Si1–H8", "group": "H", "length_ang": 1.581, "bond_order": 0.77, "charge": -0.29, "angle_from_the_leaving_atom": 87}, {"atoms": "Si1–H9", "group": "H", "length_ang": 1.499, "bond_order": 0.91, "charge": -0.19, "angle_from_the_leaving_atom": 119}, {"atoms": "Si1–H10", "group": "H", "length_ang": 1.496, "bond_order": 0.9, "charge": -0.19, "angle_from_the_leaving_atom": 119}]}, {"point": "saddle 2", "what": "Between the two ends of its descents, Si1–Si2 breaks.", "unstable_mode_per_cm": "46i", "that_mode_mostly_changes": ["Si1–Si2"], "free_energy_at_25_C_kJ_per_mol": {"ωB97M-V": 80.1, "PBE0-D3(BJ)": 82.0, "r²SCAN-D4": 83.0, "LC-ωPBE-D3(BJ)": 93.8, "CCSD(T)": 92.8, "ωB97M-V in C-PCM": 83.6}, "energy_without_thermal_terms_by_ωB97M-V_kJ_per_mol": 22.3, "centre": "Si1", "centre's_charge": 0.89, "centre's_neighbours": [{"atoms": "Si1–Si2", "group": "SiH₃, which leaves", "length_ang": 3.089, "bond_order": 0.31, "charge": -0.2}, {"atoms": "Si1–O7", "group": "OH", "length_ang": 1.717, "bond_order": 0.61, "charge": -0.9, "hydrogen_bonds_accepted": 1, "angle_from_the_leaving_atom": 176}, {"atoms": "Si1–H8", "group": "H", "length_ang": 1.472, "bond_order": 0.92, "charge": -0.17, "angle_from_the_leaving_atom": 81}, {"atoms": "Si1–H9", "group": "H", "length_ang": 1.48, "bond_order": 0.91, "charge": -0.16, "angle_from_the_leaving_atom": 71}, {"atoms": "Si1–H10", "group": "H", "length_ang": 1.477, "bond_order": 0.9, "charge": -0.19, "angle_from_the_leaving_atom": 80}]}, {"point": "intermediate 2", "what": "an intermediate with the bond broken and a new group on the centre", "molecules": "SiH₄O + SiH₃⁻ + NH₄⁺ + 3 H₂O", "free_energy_at_25_C_kJ_per_mol": {"ωB97M-V": 63.0, "PBE0-D3(BJ)": 63.9, "r²SCAN-D4": 59.0, "LC-ωPBE-D3(BJ)": 77.9, "CCSD(T)": 74.6, "ωB97M-V in C-PCM": 66.8}, "energy_without_thermal_terms_by_ωB97M-V_kJ_per_mol": 11.0, "centre": "Si1", "centre's_charge": 1.01, "centre's_neighbours": [{"atoms": "Si1–Si2", "group": "SiH₃, which leaves", "length_ang": 4.257, "bond_order": 0, "charge": -0.23}, {"atoms": "Si1–O3", "group": "OH", "length_ang": 1.66, "bond_order": 0.74, "charge": -0.89, "hydrogen_bonds_accepted": 2, "angle_from_the_leaving_atom": 41}, {"atoms": "Si1–H8", "group": "H", "length_ang": 1.481, "bond_order": 0.94, "charge": -0.17, "angle_from_the_leaving_atom": 148}, {"atoms": "Si1–H9", "group": "H", "length_ang": 1.485, "bond_order": 0.91, "charge": -0.18, "angle_from_the_leaving_atom": 89}, {"atoms": "Si1–H10", "group": "H", "length_ang": 1.485, "bond_order": 0.91, "charge": -0.18, "angle_from_the_leaving_atom": 88}]}, {"point": "saddle 3", "what": "Between the two ends of its descents, H15 moves from O3 to Si2.", "unstable_mode_per_cm": "498i", "that_mode_mostly_changes": ["Si2–H15", "O3–H15"], "free_energy_at_25_C_kJ_per_mol": {"ωB97M-V": 63.0, "PBE0-D3(BJ)": 60.9, "r²SCAN-D4": 52.5, "LC-ωPBE-D3(BJ)": 75.1, "CCSD(T)": 75.5, "ωB97M-V in C-PCM": 66.1}, "energy_without_thermal_terms_by_ωB97M-V_kJ_per_mol": 16.8, "centre": "Si1", "centre's_charge": 1.01, "centre's_neighbours": [{"atoms": "Si1–Si2", "group": "SiH₃, which leaves", "length_ang": 4.176, "bond_order": 0, "charge": -0.11}, {"atoms": "Si1–O3", "group": "OH", "length_ang": 1.649, "bond_order": 0.77, "charge": -0.92, "hydrogen_bonds_accepted": 2, "angle_from_the_leaving_atom": 40}, {"atoms": "Si1–H8", "group": "H", "length_ang": 1.486, "bond_order": 0.91, "charge": -0.19, "angle_from_the_leaving_atom": 125}, {"atoms": "Si1–H9", "group": "H", "length_ang": 1.487, "bond_order": 0.91, "charge": -0.19, "angle_from_the_leaving_atom": 124}, {"atoms": "Si1–H10", "group": "H", "length_ang": 1.487, "bond_order": 0.92, "charge": -0.18, "angle_from_the_leaving_atom": 70}], "other_changing_bonds": [{"atoms": "Si2–H15", "length_ang": 1.955, "bond_order": 0.42}, {"atoms": "O3–H15", "length_ang": 1.137, "bond_order": 0.49}]}, {"point": "the products' complex", "molecules": "SiH₃O⁻ + SiH₄ + NH₄⁺ + 3 H₂O", "free_energy_at_25_C_kJ_per_mol": {"ωB97M-V": -51.2, "PBE0-D3(BJ)": -38.8, "r²SCAN-D4": -52.3, "LC-ωPBE-D3(BJ)": -44.8, "CCSD(T)": -43.5, "ωB97M-V in C-PCM": -44.8}, "energy_without_thermal_terms_by_ωB97M-V_kJ_per_mol": -95.6, "centre": "Si1", "centre's_charge": 1.0, "centre's_neighbours": [{"atoms": "Si1–Si2", "group": "SiH₄, which leaves", "length_ang": 4.283, "bond_order": 0, "charge": 0.57}, {"atoms": "Si1–O7", "group": "O", "length_ang": 1.614, "bond_order": 0.89, "charge": -1.04, "hydrogen_bonds_accepted": 3}, {"atoms": "Si1–H8", "group": "H", "length_ang": 1.496, "bond_order": 0.89, "charge": -0.21}, {"atoms": "Si1–H9", "group": "H", "length_ang": 1.495, "bond_order": 0.88, "charge": -0.21}, {"atoms": "Si1–H10", "group": "H", "length_ang": 1.496, "bond_order": 0.89, "charge": -0.21}]}], "barrier": {"at_25_C_kJ_per_mol": {"ωB97M-V": 80.1, "PBE0-D3(BJ)": 82.0, "r²SCAN-D4": 83.0, "LC-ωPBE-D3(BJ)": 93.8, "CCSD(T)": 92.8, "ωB97M-V in C-PCM": 83.6}, "range_over_the_methods_kJ_per_mol": 13.7, "that_range_as_percent_of_ωB97M-V's_barrier": 17, "by_ωB97M-V_it_runs": "from the separate reactants to saddle 2", "its_parts_by_ωB97M-V_kJ_per_mol": {"energy_in_a_vacuum": 55.9, "the_continuum": -33.6, "zero_point_energy": 9.0, "thermal_enthalpy": -0.6, "minus_T_times_entropy": 49.4}, "the_same_rise_by_the_structures'_B3LYP-D4_kJ_per_mol": 99.1}, "rates": [{"celsius": 25, "barrier_by_ωB97M-V_kJ_per_mol": 80.1, "log10_of_the_rate_per_second_with_1_mol_per_L_of_etchant": {"ωB97M-V": -1.2, "PBE0-D3(BJ)": -1.6, "r²SCAN-D4": -1.7, "LC-ωPBE-D3(BJ)": -3.6, "CCSD(T)": -3.5, "ωB97M-V in C-PCM": -1.9}, "log10_of_the_dilute_rate_constant_from_the_separate_reactants_by_ωB97M-V_L_per_mol_s": -1.2}, {"celsius": 80, "barrier_by_ωB97M-V_kJ_per_mol": 89.3, "log10_of_the_rate_per_second_with_1_mol_per_L_of_etchant": {"ωB97M-V": -0.3, "PBE0-D3(BJ)": -0.6, "r²SCAN-D4": -0.8, "LC-ωPBE-D3(BJ)": -2.4, "CCSD(T)": -2.2, "ωB97M-V in C-PCM": -0.9}}], "net_reaction": {"about": "That bond's reaction with the neutral reagent, between separate molecules in the continuum with no explicit water, each at 1 mol/L but for water, which is pure. Against eight measured equilibria, ωB97M-V's net reactions are 28 kJ/mol (109%) too favourable for the four in which HF replaces a borate's OH, and 6 (47%) off on average for the rest.", "smiles": "O + [SiH3][SiH3] >> O[SiH3] + [SiH4]", "free_energy_at_25_C_kJ_per_mol": {"ωB97M-V": -83.8, "PBE0-D3(BJ)": -62.8, "r²SCAN-D4": -75.6, "LC-ωPBE-D3(BJ)": -70.0, "CCSD(T)": -78.4, "ωB97M-V in C-PCM": -87.9}, "energy_without_thermal_terms_by_ωB97M-V_kJ_per_mol": -70.2}, "other_saddles_or_held_points": {"about": "These are the structures' own B3LYP-D4 energies, with no thermal terms, above the reactants' complex. None is on the paths above.", "list": [{"between": ["the products' complex", "intermediate 1"], "is_a_saddle": true, "energy_kJ_per_mol": 67.7, "changing_bonds_ang": ["Si–Si 2.83"]}]}, "starts_in_the_search": 9251, "series": ["Si–SiH₃, with H or SiH₃ on the centre, in which what changes is the number of SiH₃ groups on the centre", "Si–SiH₃, with H or OH on the centre, in which what changes is the number of OH groups on the centre", "Si–SiH₃, with H or F on the centre, in which what changes is the number of F groups on the centre", "MH₃–M′H₃, in which what changes is the elements M and M′", "Si–SiH₃, with H or NH₂ on the centre, in which what changes is the number of NH₂ groups on the centre", "SiH₃–SiH₃ with each etchant"], "structures_ang": {"the separate cluster": ["Si 0.959 0.636 -0.232", "Si -0.959 -0.636 0.233", "H 0.786 1.385 -1.506", "H 1.211 1.614 0.860", "H 2.148 -0.247 -0.360", "H -1.225 -1.594 -0.873", "H -0.777 -1.407 1.492", "H -2.143 0.249 0.387"], "the reactants' complex": ["Si -1.359 1.787 0.023", "Si -1.846 0.709 -2.005", "O 2.109 0.390 -1.017", "N -1.714 -2.327 0.311", "O 1.656 -0.308 2.613", "O 0.928 -1.703 0.279", "O 2.465 2.005 1.168", "H -0.351 2.856 -0.195", "H -0.836 0.828 1.026", "H -2.595 2.413 0.567", "H -2.332 1.699 -3.002", "H -2.899 -0.322 -1.816", "H -0.631 0.051 -2.553", "H 1.615 -0.377 -0.633", "H 1.587 0.682 -1.778", "H -1.858 -3.203 0.820", "H -2.141 -2.451 -0.609", "H -2.264 -1.614 0.796", "H 1.963 0.533 2.212", "H 1.392 -0.849 1.836", "H 1.397 -2.538 0.130", "H -0.060 -1.937 0.263", "H 2.358 1.504 0.322", "H 3.417 2.171 1.242"], "saddle 1": ["Si 0.047 -2.056 0.413", "Si 2.300 -1.940 1.049", "O -2.021 1.370 -2.180", "N -2.338 0.892 0.613", "O 1.412 1.786 0.170", "O 0.004 -0.054 1.341", "O 0.702 1.257 -2.384", "H 0.046 -3.426 -0.287", "H -0.964 -2.375 1.459", "H -0.404 -1.243 -0.748", "H 3.056 -3.206 0.814", "H 2.452 -1.618 2.497", "H 3.018 -0.875 0.294", "H -3.074 0.195 0.764", "H -2.291 2.247 -2.491", "H -2.273 1.107 -0.407", "H -1.377 0.506 0.970", "H -2.590 1.745 1.123", "H 2.351 1.602 0.322", "H 0.910 1.060 0.679", "H 0.100 -0.096 2.304", "H 1.013 1.434 -1.455", "H -1.036 1.347 -2.296", "H 0.957 0.338 -2.561"], "intermediate 1": ["Si 0.016 -1.949 0.550", "Si 2.363 -1.798 0.592", "O -1.797 1.263 -2.219", "N -2.417 1.050 0.531", "O 1.157 1.753 0.527", "O -0.261 -0.277 1.477", "O 0.933 1.166 -2.111", "H 0.193 -3.299 -0.254", "H -0.692 -2.646 1.672", "H -0.737 -1.309 -0.573", "H 2.951 -3.073 1.105", "H 2.996 -0.701 1.384", "H 2.880 -1.651 -0.803", "H -3.289 0.529 0.668", "H -2.032 2.105 -2.635", "H -2.235 1.165 -0.494", "H -1.603 0.521 0.977", "H -2.514 1.973 0.967", "H 2.058 1.697 0.878", "H 0.661 0.985 0.944", "H -0.157 -0.355 2.438", "H 1.087 1.362 -1.149", "H -0.805 1.233 -2.236", "H 1.246 0.257 -2.236"], "saddle 2": ["Si 0.069 1.267 -1.169", "Si 2.388 -0.467 -2.245", "O 0.245 0.247 2.732", "N 0.740 -1.675 0.697", "O -2.176 0.812 1.478", "O -2.109 -1.830 0.589", "O -1.258 2.244 -0.685", "H -0.649 -0.011 -1.299", "H 0.567 1.859 -2.431", "H 1.022 1.372 -0.045", "H 3.318 -1.669 -2.089", "H 2.032 -0.681 -3.712", "H 3.466 0.593 -2.441", "H -0.265 -1.894 0.519", "H 0.791 1.047 2.704", "H 1.178 -1.273 -0.165", "H 1.246 -2.522 0.973", "H 0.758 -0.973 1.470", "H -2.939 1.180 1.948", "H -0.626 0.523 2.360", "H -2.231 -0.894 0.874", "H -1.980 1.438 0.738", "H -1.076 3.182 -0.512", "H -2.511 -1.877 -0.291"], "intermediate 2": ["Si 1.020 2.189 2.190", "Si 2.093 0.005 -1.303", "O 0.356 1.078 1.151", "N -1.626 -0.725 -2.042", "O -2.023 1.376 -0.218", "O -0.242 -2.631 -0.498", "O -0.720 -1.363 1.893", "H -0.018 2.517 3.194", "H 2.214 1.632 2.875", "H 1.421 3.422 1.466", "H 1.440 0.101 -2.678", "H 2.284 -1.514 -1.293", "H 3.509 0.380 -1.712", "H -2.752 1.201 0.397", "H 0.966 0.763 0.354", "H -1.136 -1.491 -1.514", "H -2.501 -1.079 -2.442", "H -1.019 -0.396 -2.801", "H -1.826 0.069 -1.385", "H -1.205 1.315 0.331", "H 0.686 -2.425 -0.710", "H -0.385 -2.233 0.398", "H -0.211 -1.715 2.638", "H -0.325 -0.478 1.710"], "saddle 3": ["Si 0.981 2.163 2.181", "Si 2.009 0.128 -1.318", "O 0.371 1.040 1.138", "N -1.702 -0.760 -1.992", "O -2.012 1.327 -0.149", "O -0.216 -2.663 -0.543", "O -0.531 -1.427 1.880", "H 0.089 3.350 2.249", "H 1.105 1.596 3.550", "H 2.327 2.601 1.725", "H 1.307 0.272 -2.658", "H 2.298 -1.366 -1.369", "H 3.381 0.653 -1.692", "H -2.724 1.168 0.489", "H 1.014 0.740 0.250", "H -1.170 -1.522 -1.501", "H -2.597 -1.124 -2.336", "H -1.152 -0.420 -2.788", "H -1.870 0.029 -1.319", "H -1.174 1.258 0.376", "H 0.703 -2.487 -0.807", "H -0.292 -2.268 0.363", "H 0.038 -1.769 2.585", "H -0.185 -0.519 1.686"], "the products' complex": ["Si -0.495 -2.138 1.321", "Si -1.592 1.998 1.513", "O 0.933 2.166 -1.560", "N -0.733 -0.135 -1.918", "O 1.913 0.674 0.505", "O 2.084 -2.616 -1.439", "O 0.332 -1.400 0.147", "H -0.023 -3.538 1.558", "H -0.386 -1.429 2.633", "H -1.956 -2.233 1.015", "H -2.731 2.427 2.362", "H -0.433 1.663 2.374", "H -1.223 3.100 0.590", "H 1.320 1.717 -0.763", "H -1.988 0.807 0.726", "H 2.934 -2.196 -1.244", "H -1.738 0.035 -1.817", "H -0.566 -0.638 -2.794", "H 1.306 -0.127 0.438", "H 1.748 1.046 1.384", "H 1.436 -2.177 -0.816", "H -0.361 -0.704 -1.077", "H 0.444 2.925 -1.207", "H -0.224 0.774 -1.930"]}, "run_times": ["search by a learned potential (OrbMol-v2) plus a model of solvation (24 atoms): 638 s on 32 vCPUs (Intel Xeon).", "convergence of saddles, with the descents to their ends, by B3LYP-D4 in C-PCM water, in PySCF, 4 runs (24 atoms): 280 to 675 s each on 8 vCPUs (AMD EPYC, Intel Xeon).", "relaxation of the lowest candidates by B3LYP-D4 in C-PCM water, in PySCF, 5 runs (24 atoms): 31 to 324 s each on 8 vCPUs (AMD EPYC, Intel Xeon).", "vibrations by B3LYP-D4 in C-PCM water, in PySCF, 7 runs (24 atoms): 346 to 501 s each on 16 vCPUs (AMD EPYC, Intel Xeon).", "search by a learned potential (OrbMol-v2) plus a model of solvation, 4 runs (3 to 8 atoms): 10 to 21 s each on 4 vCPUs (AMD EPYC).", "relaxation of the lowest candidates by B3LYP-D4 in C-PCM water, in PySCF, 5 runs (3 to 16 atoms): 15 to 155 s each on 4 vCPUs (AMD EPYC).", "vibrations by B3LYP-D4 in C-PCM water, in PySCF, 5 runs (3 to 16 atoms): 7 to 267 s each on 4 vCPUs (AMD EPYC).", "search by a learned potential (OrbMol-v2) plus a model of solvation (16 atoms): 433 s on 16 vCPUs (AMD EPYC).", "def2-TZVPD single points in PySCF, in four functionals in SMD water, and in ωB97M-V also in C-PCM and a vacuum, 12 runs (3 to 24 atoms): 18 to 503 s each on 4 vCPUs (AMD EPYC)."]}